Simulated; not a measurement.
{"material": "amorphous Ti₅₁Bi₄₉ oxide", "nominal_atomic_percent": {"Bi": 17.79, "O": 63.7, "Ti": 18.51}, "how_its_cells_were_made": "The learned potential PET-MAD-S 1.6 cooled 6 melts of about 101 atoms (starting temperature 3500 to 3800 K) at 77 to 83 K/ps, with its pressure corrected to DFT's, to 45% of their starting temperature, and then to 300 K in a few ps. VASP, in r²SCAN+rVV10 without spin, then relaxed each glass's atoms and volume at 0 K. Springs kept the hot anions from pairing. So fast a quench leaves more disorder than a real glass has, and the composition may really crystallise or unmix.", "cell": "Number 3 of 6. One cell's values scatter about the glass's.", "atoms_in_the_cell": {"Bi": 18, "O": 65, "Ti": 19}, "structure": {"method": "A learned potential's quench, last relaxed in r²SCAN+rVV10 by our DFT code.", "cubic_cell_side_angstrom": 11.235, "positions_angstrom": {"Bi": [[0.76, 9.92, 3.26], [10.05, 8.08, 0.54], [2.9, 3.79, 3.6], [4.37, 7.19, 3.82], [1.43, 2.5, 8.58], [8.29, 0.22, 1.55], [9.0, 5.57, 2.67], [6.46, 11.23, 7.66], [2.24, 1.18, 0.73], [5.21, 0.04, 3.34], [9.73, 0.06, 5.84], [4.1, 1.75, 6.09], [5.56, 6.88, 0.37], [5.81, 3.67, 1.89], [9.3, 7.55, 6.36], [2.15, 7.28, 9.36], [5.11, 2.94, 9.52], [8.45, 3.23, 7.61]], "O": [[9.87, 9.45, 2.3], [0.48, 0.59, 2.39], [3.18, 9.82, 10.58], [2.62, 0.03, 7.15], [2.65, 2.79, 10.39], [1.18, 8.5, 1.01], [2.2, 6.33, 7.41], [0.14, 5.71, 5.45], [7.2, 9.89, 3.05], [7.09, 5.01, 0.81], [3.36, 7.3, 1.41], [11.0, 3.33, 9.62], [8.36, 3.17, 10.37], [0.88, 2.86, 3.91], [8.45, 0.78, 8.32], [5.11, 9.24, 0.89], [6.0, 2.12, 7.71], [1.94, 3.8, 6.12], [5.07, 5.85, 6.96], [9.76, 5.37, 0.03], [4.8, 7.01, 9.56], [1.6, 0.62, 9.67], [7.04, 4.02, 3.72], [9.5, 1.01, 3.76], [2.87, 10.15, 2.5], [4.59, 0.31, 9.16], [6.88, 1.42, 2.9], [10.52, 3.01, 6.7], [7.67, 4.86, 6.34], [11.21, 7.11, 9.43], [9.13, 2.37, 1.61], [4.36, 4.86, 0.03], [6.22, 6.69, 4.69], [6.81, 0.37, 11.23], [6.29, 9.6, 9.5], [1.51, 5.22, 10.32], [3.14, 2.95, 1.61], [8.2, 7.49, 1.8], [4.37, 0.68, 0.77], [9.78, 3.59, 4.02], [3.67, 3.77, 8.2], [8.77, 9.46, 7.9], [0.27, 2.8, 1.05], [1.91, 5.12, 1.88], [9.25, 5.21, 8.77], [7.15, 7.57, 7.68], [6.54, 4.65, 9.13], [4.74, 5.27, 2.85], [10.98, 10.91, 7.83], [10.84, 6.6, 2.11], [8.92, 7.0, 4.25], [7.91, 2.04, 5.69], [7.47, 6.95, 10.18], [8.99, 9.55, 10.38], [1.6, 7.42, 3.73], [3.15, 6.03, 5.1], [4.7, 3.87, 5.53], [3.93, 1.76, 3.93], [10.05, 0.8, 10.62], [1.9, 9.2, 8.38], [9.1, 9.34, 5.1], [5.48, 0.2, 5.53], [0.53, 10.88, 5.25], [2.52, 8.78, 5.69], [0.2, 8.25, 6.36]], "Ti": [[0.11, 3.87, 5.37], [10.84, 2.17, 2.71], [10.0, 2.5, 11.1], [1.41, 6.86, 2.05], [10.81, 5.35, 9.78], [6.03, 6.34, 8.39], [8.49, 8.68, 3.31], [2.66, 4.35, 0.3], [3.17, 9.1, 1.05], [1.48, 7.07, 5.65], [9.66, 10.87, 9.05], [3.39, 4.92, 6.74], [2.82, 10.75, 8.96], [5.28, 10.74, 10.92], [6.25, 5.0, 5.3], [1.43, 9.85, 6.62], [8.2, 2.43, 4.04], [8.06, 4.97, 10.38], [7.73, 8.61, 9.24]]}}, "density": {"method": "The volume that VASP's r²SCAN+rVV10 gave after the learned potential's quench.", "known_error": "It was 4% from the measured density (root mean square) in 45 oxide glasses and dense films.", "g_per_cm3": 6.69}, "thermal_conductivity": {"method": "Calculated by the harmonic theory of Allen and Feldman, in r²SCAN+rVV10 without spin, by our plane-wave PAW DFT code. That relaxed the cell's atoms again at its volume, to 0.003 eV/Å, and found its force constants by perturbation theory, at 500 eV and Γ. They were interpolated to 4×4×4 wavevectors, with the long-ranged forces of the Born charges. A mode's diffusivity sums its couplings to the others by the heat flux, and we gave that sum's delta function a Gaussian's standard deviation of 0.99 meV, which is four spacings of the lower half of the modes. The modes have Bose–Einstein statistics, and the structure is frozen at every temperature. Anharmonicity, the long free paths of sound waves, any electrons' heat and a film's interfaces are left out.", "known_error": "It usually reads low, and it failed its check on films. For about 55 bulk oxide glasses at room temperature, it gave a median 0.8 of the measured value, and 0.65 to 1.1 for eight in ten. About a quarter of those were measured as diffusivities, which we multiplied by our own heat capacities. For 19 oxide and nitride films the median was 0.8 too, but that range was 0.5 to 1.6, and it predicted the changes between one laboratory's films no better than assuming none. In–Zn and In–Ga–Zn oxides read 0.45 to 0.75, and no oxide of Hf or Zr could be checked. Other temperatures are nearly unchecked, and the cold values can be much lower still, as Si₃N₄'s was at 100 K.", "at_300_k_w_per_m_k": 0.744, "along_x_y_and_z_at_300_k_w_per_m_k": [0.788, 0.702, 0.743], "by_temperature_w_per_m_k": {"100 K": 0.354, "150 K": 0.502, "200 K": 0.611, "250 K": 0.689, "300 K": 0.744, "400 K": 0.813, "500 K": 0.852, "600 K": 0.875}}, "dielectric_response": {"method": "Perturbation theory in r²SCAN+rVV10 by our DFT code, on a shifted 2×2×2 mesh, with the ions' part from the harmonic modes at Γ. One soft mode can dominate that part in a cell.", "known_error": "These weren't themselves checked against measurements. In 356 oxide cells both constants were a median 2% above those of a method in VASP, whose static constant erred by about 25% against measured oxides. That one was 1.6 to 1.8 times too high for five of nine films with much La or Zr, and only 0.4 to 0.6 of the four highest measured constants, those of Nb₂O₅, SrTa₂O₆, LaLuO₃ and a bismuth borate.", "electronic_dielectric_constant": 5.48, "static_dielectric_constant": 36.4, "mean_born_charges_e": {"Bi": 4.55, "O": -2.7, "Ti": 4.93}}, "run_times": ["r²SCAN+rVV10 relaxation, perturbation theory with a field and Allen–Feldman sums in our DFT code (102 atoms): 687 s on 16 vCPUs (AMD EPYC)."]}